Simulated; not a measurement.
{"formula": "VCrIr6", "space_group": "P-6m2", "property": "Bader charges", "method": {"name": "r²SCAN, with Bader's analysis of the density", "program": "our DFT code", "known_error": "In our tests on over 100 crystals, our DFT code's and VASP's mean charges of an element differed by 0.01 e in the median, and by about 0.3 e at most, in perchlorates, where our DFT code's match a calculation with all the electrons."}, "notes": ["A Bader charge is not an oxidation state: in a salt it's usually smaller, and in an alloy it also counts how the atoms share the space.", "Our own script averages the atoms' charges, and gives any maximum of the density on a bond between two like atoms of a non-metal or metalloid to those atoms.", "Electrons between the atoms, as in an electride, count as an atom's unless the density has a maximum there.", "The values leave out spin–orbit coupling.", "The remaining notes are on the crystal's structure and ground state.", "r²SCAN puts the magnetic metals Cr, Fe and Co too low in energy beside many of their compounds, so one that has been made can seem unstable, most of all where that element is among its competing phases.", "r²SCAN can give a metal moments that are too large, or that the real one lacks, and can choose the wrong order."], "values": {"mean_charges_e": {"V": 1.39, "Cr": 1.13, "Ir": -0.42}, "mean_basin_volumes_Å3": {"V": 8.4, "Cr": 8.7, "Ir": 15.5}}, "structure": {"cell": {"a": 5.422, "c": 4.314}, "sites": [["V", "1a", 0, 0, 0], ["Cr", "1d", "1/3", "2/3", 0.5], ["Ir", "3j", 0.4975, 0.5025, 0], ["Ir", "3k", 0.8339, 0.1661, 0.5]], "relaxed_in": "r²SCAN", "starting_structure": "a calculated one from the Open Quantum Materials Database"}, "ground_state": {"method": "r²SCAN", "program": "our DFT code", "energy_above_hull_meV_per_atom": 25, "magnetic_order": "antiferromagnetic"}, "run_times": {"this_property": ["Our DFT code, r²SCAN single point with Bader charges (16 atoms, 486 k-points, spin-polarised): 52 s on 16 vCPUs (AMD EPYC)."]}}